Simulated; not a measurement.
{"formula": "La2MnCuN", "space_group": "P4/mmm", "property": "orbital make-up of the electronic states", "method": {"name": "r²SCAN, with Löwdin's projections of the states", "program": "our DFT code", "known_error": "In our tests on 61 crystals, our DFT code and VASP agreed within 0.05 eV on a centre and 1 point on a share nine times in ten, but another choice of orbitals often changes a share by 10 to 60% of itself, and typically moves a centre by 0.1 eV, or by 0.3 for an early metal's d and 0.7 for a metal's p."}, "notes": ["Our DFT code projects the states on free atoms' orbitals, made orthogonal by Löwdin's method, and our own script averages over energy, so counts and shares are approximate.", "A shell's centre is the mean energy of the middle 80% of its filled states, over all its element's atoms, and its marks are the means around their 10% and 90% points. Its count includes its share of the bonds, so a formally empty shell has one too.", "What a shell has below the lowest energy that is counted, as in the 2s bands of N, O and F, is left out, so its count can be short.", "Energies are from the Fermi level, and states are counted down to −12 eV. A shell may have gaps between its marks, so its centre is a mean and needn't be a level. Weight in a distant band can pull a mark far out, and the centre too.", "Densities of states are of both spins, and are converged to about 5%, except beside narrow peaks and in dips. Those at the Fermi level are averaged over about 0.1 eV, so beside a steep edge they take in its tail.", "The rest of the states lies in shells that aren't named, such as most elements' outer s, or in no orbital, as between the atoms. Most metals' empty p shells aren't projected on, so their neighbours' counts and shares take in part of that weight.", "The d shell of La is wide enough to take in part of the neighbours' states, so its weight in the filled states and at the Fermi level can be too high.", "The f shell of La is empty in the free atom, so its count is mixed in from other states, and its weight in the filled states and at the Fermi level depends much on the projection.", "The remaining notes are on the crystal's structure and ground state.", "r²SCAN can give a metal moments that are too large, or that the real one lacks, and can choose the wrong order."], "values": {"filled_shells": {"La 5d": {"electrons_per_atom": 2.2, "centre_eV": -1.99, "lower_mark_eV": -4.3, "upper_mark_eV": -0.2}, "La 4f": {"electrons_per_atom": 0.2, "centre_eV": -1.93, "lower_mark_eV": -4.2, "upper_mark_eV": -0.2}, "Mn 3d": {"electrons_per_atom": 5.4, "centre_eV": -2.9, "lower_mark_eV": -4.9, "upper_mark_eV": -1.2}, "Cu 3d": {"electrons_per_atom": 9.7, "centre_eV": -2.83, "lower_mark_eV": -3.1, "upper_mark_eV": -2.5}, "N 2p": {"electrons_per_atom": 4.1, "centre_eV": -4.06, "lower_mark_eV": -5.8, "upper_mark_eV": -2.0}}, "states_at_the_fermi_level_per_eV_per_atom": 0.75, "mean_states_per_eV_per_atom_in_ranges_from_the_fermi_level": {"−1.5 to 0 eV": 0.49, "−0.3 to 0 eV": 0.7, "0 to 0.3 eV": 0.57, "0 to 1.5 eV": 0.73}, "shares_at_the_fermi_level_percent": {"La 5d": 55, "Mn 3d": 12, "La 4f": 6, "Cu 3d": 5, "N 2p": 2, "the rest": 20}, "states_at_the_fermi_level_per_eV_per_atom_of_its_element": {"La 5d": 1.03, "La 4f": 0.11, "Mn 3d": 0.46, "Cu 3d": 0.17, "N 2p": 0.059}}, "structure": {"cell": {"a": 5.235, "c": 3.777}, "sites": [["La", "2e", 0, 0.5, 0.5], ["Mn", "1a", 0, 0, 0], ["Cu", "1c", 0.5, 0.5, 0], ["N", "1b", 0, 0, 0.5]], "relaxed_in": "r²SCAN", "starting_structure": "a calculated one from the Alexandria database"}, "ground_state": {"method": "r²SCAN", "program": "our DFT code", "energy_above_hull_meV_per_atom": 50, "magnetic_order": "antiferromagnetic"}, "notes_on_the_results": {"notes": ["Within 1.5 eV of the Fermi level the density of states, per eV and atom and averaged over about 0.1 eV, is highest (1.19) at the upper end of that range. Within 1.5 eV of the Fermi level it is lowest (0.33) at −1.15 eV."]}, "run_times": {"this_property": ["Our DFT code, r²SCAN single point with density of states (10 atoms, 245 k-points, 1,521-point k-mesh for the density of states, spin-polarised): 22 s on 16 vCPUs (AMD EPYC)."]}}